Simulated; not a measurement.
{"material": "amorphous B₄₅Si₃₂Zr₂₃ oxynitride with 20% N", "family": "silicate glasses and oxynitrides", "design": {"base": "B", "second": "Si", "second_percent": 32, "third": "Zr", "third_percent": 23, "fourth": null, "fourth_percent": 0, "nitrogen": 20}, "nominal_atomic_percent": {"B": 17.22, "N": 12.35, "O": 49.39, "Si": 12.24, "Zr": 8.8}, "method": "One cell of this glass, which learned potentials quenched from the melt and DFT then relaxed. One cell's values scatter about the glass's. Springs kept the hot anions from pairing. So fast a quench leaves more disorder than a real glass has, and the composition may really crystallise or unmix. VASP then calculated the cells in r²SCAN+rVV10 at one k-point, without spin. A cell counts as relaxed if no force is over 0.15 eV/Å. A learned potential proposes how the ions follow a strain or a field, and directions in which it slides are pinned. That can leave one cell's modulus a fifth too high. The moduli are Voigt's averages, an upper bound. Neighbours are counted within 1.32 times the cation's usual distance to its three nearest anions, and their means are over the cations. The mean bond length averages each kind of bond's median. The formation energy is from the elements' crystals and molecules, whose runs had their own cutoff and k-meshes, with no correction. The electrons' responses are plain r²SCAN's. The spectrum is of independent electrons on a finer mesh, with the empty bands raised by HSE06's shift. Tauc's line is fitted where α is 30,000 to 200,000 per cm, and no gap is given where it ends well below the cells' lowest transitions. The index is at 633 nm, from ε∞ in a finite field, with that spectrum's dispersion.", "check_against_measurements": {"summary": "Against measurements on dense films and bulk glasses of oxides and oxynitrides, this method's mean error, and its root-mean-square error in a change, were: density 1% low and 5% (45 cases); Young's modulus 18% low and 21% (29 cases); index 1% high and 3% (34 cases); dielectric constant κ 3% low and 37% (76 cases); Tauc gap 13% low and 23% (31 cases, and 1 with no value). Over amorphous materials of all sorts, they were 1% high and 2% for 50 bond lengths, and 1% high and 13% for 53 coordination numbers. No formation energy or thermal conductivity was compared.", "properties": {"density": {"bar": "met", "least_change_taken_as_resolved": "12%"}, "Young's modulus": {"bar": "missed, with an error in a change of 21% (23% among films), against a bar of 11% and 64% for predicting no change", "least_change_taken_as_resolved": "26%"}, "refractive index": {"bar": "missed, with an error in a change of 4.1% among films, against a bar of 3.5% and 19% for predicting no change", "least_change_taken_as_resolved": "7%"}, "dielectric constant κ": {"bar": "missed, with an error in a change of 37% (45% among films), against a bar of 15% and 90% for predicting no change", "least_change_taken_as_resolved": "57%"}, "Tauc gap": {"bar": "missed, with an error in a change of 23%, against a bar of 9% and 39% for predicting no change", "least_change_taken_as_resolved": "26%"}, "mean bond length": {"bar": "missed, with an error in a change of 2.7% among films, against a bar of 2% and 22% for predicting no change", "least_change_taken_as_resolved": "4%"}, "mean coordination number": {"bar": "missed, with an error in a change of 13% (15% among films), against a bar of 10% and 69% for predicting no change", "least_change_taken_as_resolved": "17%"}}}, "atoms_in_the_cell": {"B": 16, "N": 12, "O": 48, "Si": 12, "Zr": 9}, "density_g_per_cm3": 3.202, "youngs_modulus_gpa": 74.483, "mean_coordination": 3.892, "mean_bond_length_angstrom": 1.704, "formation_energy_ev_per_atom": -2.552, "static_dielectric_constant": 8.193, "refractive_index": 1.796, "tauc_gap_ev": 4.691, "bulk_modulus_gpa": 70.531, "shear_modulus_gpa": 28.128, "electronic_dielectric_constant": 3.145, "hse06_gap_between_levels_at_gamma_ev": 4.58, "failures": [], "structure_from_the_learned_potential": {"cubic_cell_side_angstrom": 10.547, "positions_angstrom": {"B": [[3.212, 9.067, 10.208], [2.65, 3.199, 2.084], [4.868, 0.841, 1.788], [7.985, 1.479, 1.508], [2.585, 2.125, 7.371], [8.48, 4.381, 7.334], [4.795, 3.074, 0.67], [5.183, 5.294, 10.407], [2.725, 4.393, 3.926], [2.86, 10.088, 7.37], [2.623, 0.903, 9.447], [3.062, 10.199, 3.093], [9.391, 6.222, 2.598], [6.17, 0.868, 7.947], [3.714, 1.852, 3.85], [9.129, 2.884, 9.475]], "N": [[5.371, 3.849, 10.073], [8.338, 0.335, 0.851], [3.489, 5.548, 3.888], [3.063, 3.053, 3.528], [2.886, 0.826, 8.032], [1.989, 2.089, 9.944], [3.531, 3.554, 1.046], [10.241, 7.089, 3.344], [3.781, 0.844, 2.745], [9.579, 3.547, 8.237], [5.873, 7.739, 2.607], [1.203, 3.18, 1.836]], "O": [[10.432, 9.009, 5.193], [5.532, 10.226, 1.56], [2.999, 10.404, 10.312], [1.294, 4.715, 3.939], [5.888, 7.259, 5.295], [6.633, 5.085, 3.155], [7.818, 2.461, 2.25], [9.255, 5.696, 7.381], [9.961, 2.691, 10.513], [5.38, 1.917, 1.103], [1.223, 5.269, 8.992], [6.112, 7.117, 8.361], [5.873, 3.937, 5.375], [8.274, 6.697, 1.951], [3.388, 8.958, 2.545], [8.497, 3.849, 6.006], [9.964, 2.839, 4.087], [3.796, 9.148, 7.441], [9.539, 0.845, 6.29], [9.521, 6.004, 9.873], [3.278, 3.222, 7.825], [1.661, 9.843, 6.637], [2.037, 10.304, 4.011], [0.491, 0.679, 1.251], [10.332, 8.836, 0.642], [9.21, 0.141, 8.918], [4.287, 1.466, 5.048], [7.836, 8.647, 9.972], [2.42, 8.215, 9.493], [7.81, 2.681, 9.741], [2.225, 7.862, 4.838], [5.947, 2.216, 7.963], [1.72, 6.663, 1.255], [4.337, 8.434, 0.21], [6.079, 5.955, 0.626], [5.644, 9.764, 4.433], [7.968, 8.415, 4.29], [3.783, 5.996, 7.017], [5.993, 0.226, 6.768], [7.217, 4.539, 8.03], [1.604, 2.31, 6.454], [6.867, 1.555, 4.57], [10.387, 8.04, 8.452], [4.048, 5.835, 9.872], [9.648, 9.825, 2.953], [6.555, 0.222, 9.095], [9.622, 4.851, 2.507], [8.205, 8.631, 7.101]], "Si": [[10.183, 5.128, 8.661], [6.558, 3.341, 8.93], [0.19, 3.806, 3.058], [9.853, 10.155, 1.403], [5.72, 0.648, 5.226], [6.703, 6.295, 2.095], [7.924, 10.244, 9.799], [4.853, 8.769, 1.731], [1.525, 9.24, 5.129], [0.796, 2.107, 0.569], [9.511, 8.515, 3.888], [6.361, 8.329, 4.206]], "Zr": [[4.855, 5.596, 5.387], [7.377, 3.445, 4.24], [2.86, 4.044, 9.53], [9.838, 9.625, 7.329], [10.21, 2.546, 6.119], [1.866, 6.74, 3.2], [4.218, 7.353, 8.306], [0.628, 7.377, 10.233], [8.071, 7.296, 8.528]]}}, "structure_relaxed_by_dft": {"cubic_cell_side_angstrom": 10.555, "positions_angstrom": {"B": [[3.203, 9.073, 10.224], [2.662, 3.202, 2.083], [4.872, 0.839, 1.782], [7.979, 1.48, 1.5], [2.6, 2.123, 7.366], [8.483, 4.382, 7.326], [4.808, 3.078, 0.665], [5.201, 5.302, 10.412], [2.726, 4.387, 3.952], [2.864, 10.105, 7.385], [2.641, 0.914, 9.45], [3.064, 10.21, 3.082], [9.408, 6.232, 2.598], [6.164, 0.86, 7.951], [3.713, 1.851, 3.845], [9.143, 2.885, 9.474]], "N": [[5.384, 3.859, 10.075], [8.335, 0.328, 0.853], [3.479, 5.549, 3.941], [3.079, 3.06, 3.531], [2.909, 0.838, 8.035], [1.989, 2.093, 9.941], [3.553, 3.562, 1.055], [10.255, 7.096, 3.357], [3.783, 0.848, 2.735], [9.584, 3.551, 8.235], [5.879, 7.738, 2.612], [1.214, 3.189, 1.831]], "O": [[10.429, 9.036, 5.201], [5.536, 10.226, 1.557], [3.004, 10.412, 10.311], [1.291, 4.713, 3.939], [5.893, 7.272, 5.31], [6.655, 5.099, 3.17], [7.831, 2.473, 2.237], [9.264, 5.705, 7.377], [9.975, 2.712, 10.518], [5.39, 1.911, 1.088], [1.222, 5.277, 8.996], [6.115, 7.095, 8.386], [5.878, 3.923, 5.381], [8.291, 6.712, 1.945], [3.392, 8.961, 2.539], [8.504, 3.851, 5.998], [9.963, 2.839, 4.076], [3.775, 9.138, 7.474], [9.543, 0.866, 6.318], [9.519, 5.995, 9.878], [3.268, 3.23, 7.835], [1.663, 9.877, 6.637], [2.024, 10.315, 3.991], [0.48, 0.694, 1.247], [10.337, 8.85, 0.641], [9.208, 0.131, 8.93], [4.275, 1.443, 5.05], [7.831, 8.644, 9.989], [2.4, 8.215, 9.525], [7.821, 2.673, 9.733], [2.214, 7.887, 4.857], [5.946, 2.211, 7.975], [1.707, 6.65, 1.267], [4.341, 8.438, 0.203], [6.096, 5.953, 0.633], [5.644, 9.768, 4.425], [7.974, 8.415, 4.291], [3.797, 5.986, 7.044], [5.99, 0.223, 6.766], [7.22, 4.54, 8.028], [1.619, 2.302, 6.438], [6.869, 1.55, 4.569], [10.391, 8.046, 8.463], [4.055, 5.846, 9.895], [9.664, 9.84, 2.958], [6.55, 0.209, 9.099], [9.641, 4.862, 2.493], [8.203, 8.643, 7.112]], "Si": [[10.19, 5.128, 8.659], [6.564, 3.341, 8.933], [0.19, 3.811, 3.048], [9.853, 10.17, 1.404], [5.715, 0.642, 5.223], [6.722, 6.302, 2.096], [7.917, 10.246, 9.815], [4.863, 8.765, 1.726], [1.514, 9.273, 5.133], [0.8, 2.119, 0.562], [9.519, 8.526, 3.893], [6.365, 8.334, 4.208]], "Zr": [[4.881, 5.594, 5.412], [7.387, 3.441, 4.243], [2.865, 4.058, 9.536], [9.846, 9.633, 7.337], [10.238, 2.557, 6.109], [1.888, 6.758, 3.227], [4.214, 7.347, 8.339], [0.618, 7.369, 10.257], [8.072, 7.303, 8.534]]}}, "run_times": ["melt and quench on the learned potential PET-MAD-S 1.6 (with VASP's single points, to correct its pressure), 6 runs (97 to 102 atoms): 5,375 to 7,012 s each on 4 vCPUs (AMD EPYC).", "r²SCAN+rVV10 relaxation in VASP, 6 runs (97 to 102 atoms): 197 to 880 s each on 16 vCPUs (AMD EPYC, Intel Xeon).", "r²SCAN response to a field in VASP, 4 runs (97 to 102 atoms): 792 to 2,006 s each on 16 vCPUs (AMD EPYC, Intel Xeon).", "r²SCAN+rVV10 force constants in VASP, 4 runs (97 to 102 atoms): 418 to 543 s each on 16 vCPUs (AMD EPYC, Intel Xeon).", "r²SCAN+rVV10 elastic constants in VASP, 4 runs (97 to 102 atoms): 931 to 1,855 s each on 16 vCPUs (AMD EPYC).", "HSE06 levels in VASP, 4 runs (97 to 102 atoms): 125 to 190 s each on 16 vCPUs (AMD EPYC).", "r²SCAN optical spectrum in VASP, 4 runs (97 to 102 atoms): 391 to 637 s each on 16 vCPUs (AMD EPYC, Intel Xeon).", "r²SCAN response to a field in VASP (again, by damped steps, as the Born charges had missed their sum rule) (99 atoms): 1,594 s on 16 vCPUs (AMD EPYC).", "r²SCAN+rVV10 elastic constants in VASP, with no result, 2 runs: 604 to 648 s each on 16 vCPUs (Intel Xeon)."]}